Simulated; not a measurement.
{"formula": "YSc2SnB", "space_group": "P4/mmm", "property": "plasma frequency and Fermi velocity", "method": {"name": "r²SCAN", "program": "The DFT code and BoltzTraP2 26.3.1", "known_error": "In our tests on 28 metals, its plasma frequencies missed the measured ones by 13% in the median and were mostly too high, most of all in the magnets Fe and FeSn, at 1.7 and 2.6 times the measured."}, "notes": ["BoltzTraP2 interpolated the bands from 2925 irreducible k-points. The sums over the Fermi surface are at 300 K, without spin–orbit coupling. The plasma frequency is Drude's, unscreened. All electrons are taken to have one mean free path λ, which isn't calculated. Correlations that make electrons heavier are left out."], "caution": "Some of these results are doubtful; see the notes after them.", "structure": {"cell": {"a": 4.698, "c": 4.954}, "sites": [["Y", "1a", 0, 0, 0], ["Sc", "2e", 0, 0.5, 0.5], ["Sn", "1c", 0.5, 0.5, 0], ["B", "1b", 0, 0, 0.5]], "relaxed_in": "r²SCAN", "starting_structure": "a calculated one from the Alexandria database"}, "values": {"plasma_frequency_eV": 1.35, "rms_fermi_velocity_1e5_m_per_s": 2.7, "resistivity_times_mean_free_path_1e-16_ohm_m2": 80.6, "lowest_plasma_frequency_eV": 1.28, "highest_plasma_frequency_eV": 1.47, "resistivity_times_mean_free_path_along_best_axis_1e-16_ohm_m2": 69.3, "resistivity_times_mean_free_path_along_worst_axis_1e-16_ohm_m2": 87.8}, "ground_state": {"method": "r²SCAN", "program": "dft", "energy_above_hull_meV_per_atom": 89, "magnetic_order": "none"}, "notes_on_the_results": {"notes": ["The plasma frequency is 1.28 eV in the ab plane and 1.47 along c, with a root mean square of 1.35. On their own k-mesh, these sums have 0.21 states per eV and atom at the Fermi level.", "The resistivity times λ is 87.8 × 10⁻¹⁶ Ω m² in the ab plane and 69.3 along c, with a harmonic mean of 80.6.", "In this method it has few carriers, whose number rests on a slight overlap of the bands, so these figures are only rough."]}, "run_times": {"this_property": ["r²SCAN single point with band energies, 6 runs (5 atoms, 392 k-points): from 7 s (bands at 75 k-points) to 14 s (bands at 320 k-points) on 4 vCPUs (AMD EPYC), summing to 68 s.", "r²SCAN single point with band energies, 3 runs (5 atoms, 392 k-points): from 6 s (bands at 448 k-points) to 22 s (bands at 2,925 k-points) on 16 vCPUs (AMD EPYC), summing to 38 s.", "BoltzTraP2, band interpolation and Boltzmann transport, 5 runs (5 atoms, 5 bands): from 3 s (75 irreducible k-points) to 60 s (2,925 irreducible k-points) on 4 vCPUs (Intel Xeon), summing to 80 s.", "Together these used 20 vCPU-minutes."]}}